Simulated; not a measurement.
{"formula": "Fe2Sb3Se", "space_group": "Pm", "property": "orbital make-up of the electronic states", "method": {"name": "r²SCAN, with Löwdin's projections of the states", "program": "our DFT code", "known_error": "In our tests on 61 crystals, our DFT code and VASP agreed within 0.05 eV on a centre and 1 point on a share nine times in ten, but another choice of orbitals often changes a share by 10 to 60% of itself, and typically moves a centre by 0.1 eV, or by 0.3 for an early metal's d and 0.7 for a metal's p."}, "notes": ["Our DFT code projects the states on free atoms' orbitals, made orthogonal by Löwdin's method, and our own script averages over energy, so counts and shares are approximate.", "A shell's centre is the mean energy of the middle 80% of its filled states, over all its element's atoms, and its marks are the means around their 10% and 90% points. Its count includes its share of the bonds, so a formally empty shell has one too.", "Energies are from the Fermi level, and states are counted down to −12 eV, or −17 for Sb 5s, Sb 5p and Se 4p. A shell may have gaps between its marks, so its centre is a mean and needn't be a level. Weight in a distant band can pull a mark far out, and the centre too.", "Densities of states are of both spins, and are converged to about 5%, except beside narrow peaks and in dips. Those at the Fermi level are averaged over about 0.1 eV, so beside a steep edge they take in its tail.", "The rest of the states lies in shells that aren't named, such as most elements' outer s, or in no orbital, as between the atoms. Most metals' empty p shells aren't projected on, so their neighbours' counts and shares take in part of that weight.", "These states are calculated without spin–orbit coupling, which would split Sb 5p and Se 4p.", "The remaining notes are on the crystal's structure and ground state.", "r²SCAN can give a metal moments that are too large, or that the real one lacks, and can choose the wrong order.", "r²SCAN puts the magnetic metals Cr, Fe and Co too low in energy beside many of their compounds, so this crystal's energy above the hull may be too high."], "values": {"filled_shells": {"Fe 3d": {"electrons_per_atom": 6.9, "centre_eV": -2.09, "lower_mark_eV": -4.0, "upper_mark_eV": -0.4}, "Sb 5s": {"electrons_per_atom": 1.7, "centre_eV": -9.4, "lower_mark_eV": -11.5, "upper_mark_eV": -5.0}, "Sb 5p": {"electrons_per_atom": 3.3, "centre_eV": -3.22, "lower_mark_eV": -7.1, "upper_mark_eV": -0.9}, "Se 4p": {"electrons_per_atom": 4.5, "centre_eV": -3.92, "lower_mark_eV": -6.0, "upper_mark_eV": -1.5}}, "states_at_the_fermi_level_per_eV_per_atom": 0.37, "mean_states_per_eV_per_atom_in_ranges_from_the_fermi_level": {"−1.5 to 0 eV": 0.77, "−0.3 to 0 eV": 0.7, "0 to 0.3 eV": 0.29, "0 to 1.5 eV": 0.55}, "shares_at_the_fermi_level_percent": {"Fe 3d": 65, "Sb 5p": 23, "Se 4p": 6, "Sb 5s": 2, "the rest": 5}, "states_at_the_fermi_level_per_eV_per_atom_of_its_element": {"Fe 3d": 0.72, "Sb 5s": 0.012, "Sb 5p": 0.17, "Se 4p": 0.12}}, "structure": {"cell": {"a": 5.452, "b": 3.463, "c": 6.394, "beta": 91.58}, "sites": [["Fe", "1a", 0, 0, 0], ["Fe", "1b", 0.4731, 0.5, 0.4808], ["Sb", "1a", 0.1792, 0, 0.6372], ["Sb", "1a", 0.7827, 0, 0.3457], ["Sb", "1b", 0.6853, 0.5, 0.8505], ["Se", "1b", 0.286, 0.5, 0.1298]], "relaxed_in": "r²SCAN", "starting_structure": "a calculated one from the Open Quantum Materials Database"}, "ground_state": {"method": "r²SCAN", "program": "our DFT code", "energy_above_hull_meV_per_atom": 121, "magnetic_order": "ferrimagnetic"}, "notes_on_the_results": {"notes": ["Within 1.5 eV of the Fermi level the density of states, per eV and atom and averaged over about 0.1 eV, is highest (1.10) at +1.45 eV. Within 1.5 eV of the Fermi level it is lowest (0.27) at +0.20 eV."]}, "run_times": {"this_property": ["Our DFT code, r²SCAN single point with density of states (6 atoms, 420 k-points, 2,508-point k-mesh for the density of states, spin-polarised): 2.1 min on 16 vCPUs (AMD EPYC)."]}}